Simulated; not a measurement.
{"formula": "CoAuSe4", "space_group": "P2/m", "property": "band gap", "method": {"name": "HSE06, without phonons or spin–orbit coupling, but for the values that name the coupling", "program": "dft", "known_error": "In our tests on eight compounds of Cr, Fe, Co or Ni without moments, HSE06's gap was always wider than the measured one, by 0.5 to 2.3 eV, about as much as it lay above plain r²SCAN's."}, "notes": ["If this gap lies between the filled and the empty d levels of Co, HSE06 may overstate it, since in pyrite it sets such levels over 1 eV farther apart than GW does (Zhang and Jiang, 2021, Front. Chem. 9, 747972).", "HSE06's band edges were sought on its k-mesh, at points where the ground state's bands lie at or near their edges, and where its own levels pointed to a narrower gap. So a place that symmetry doesn't fix is usually taken from those bands, and is only rough.", "The change that spin–orbit coupling makes to the gap is from HSE06 made self-consistent with it.", "Coordinates of k are in the reciprocal axes of the conventional cell."], "caution": "The crystal's structure or ground state is in some doubt; see the notes after the results.", "structure": {"cell": {"a": 4.844, "b": 3.638, "c": 7.127, "beta": 91.76}, "sites": [["Co", "1a", 0, 0, 0], ["Au", "1f", 0, 0.5, 0.5], ["Se", "2m", 0.2069, 0, 0.3082], ["Se", "2n", 0.2902, 0.5, 0.901]], "relaxed_in": "r²SCAN", "starting_structure": "a calculated one from the Alexandria database"}, "values": {"band_gap_eV": 0.25, "gap_type": "indirect", "valence_top_at": "zone-boundary point k = (0.5, 0, −0.5)", "conduction_bottom_at": "near k = (0.22, 0.28, −0.4)", "least_direct_gap_eV": 1.08, "least_direct_gap_at": "zone-boundary point k = (0.5, 0, −0.5)", "band_gap_with_spin_orbit_eV": 0.26, "least_direct_gap_with_spin_orbit_eV": 1.05}, "ground_state": {"method": "r²SCAN", "program": "dft", "energy_above_hull_meV_per_atom": 0, "band_gap_eV": 0.0, "band_gap_with_spin_orbit_eV": 0.0, "magnetic_order": "none"}, "notes_on_the_results": {"notes": ["The remaining notes are on the crystal's structure and ground state.", "The ground state's bands, in r²SCAN, touch or overlap only slightly, and that functional can close a real gap."]}, "run_times": {"this_property": ["HSE06 single point with band energies (6 atoms, 120 k-points, bands at 7 k-points): 34 s on 16 vCPUs (AMD EPYC).", "HSE06 single point (6 atoms, 120 k-points): 52 s on 16 vCPUs (AMD EPYC).", "HSE06+SOC single point with band energies (6 atoms, 120 k-points, bands at 2 k-points): 3.5 min on 16 vCPUs (AMD EPYC).", "Together these used 78 vCPU-minutes."]}}